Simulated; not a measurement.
{"formula": "Sb2(SO4)3", "space_group": "R-3c", "property": "relaxed structure and formation energy", "method": {"name": "r²SCAN", "program": "dft", "known_error": "On oxides and halides in our tests, it missed measured formation enthalpies by 0.07 eV per atom and volumes by 1% on average. Its competing phases and elements may have used any of our builds. Put on one zero, their energies agreed within 0.13 meV per atom in nine of ten, but about one magnetic run in fifty ended in another state."}, "notes": ["A learned potential took the relaxation's first steps, and DFT finished it. No distortion of lower symmetry was looked for, except any that an order of spins or orbitals brings, so the crystal may be unstable against one.", "The values with spin–orbit coupling rest on a further run, with no atom moved. All the others leave it out.", "The hull is built from a list of measured and predicted phases of these elements, in the same method. Most of those were relaxed by a learned potential and then loosely by DFT, which in a few left the potential's cell as it was.", "A label such as O1 counts that element's sites, in the structure's order.", "The formation energy is relative to rhombohedral Sb, orthorhombic S₈ and O₂ molecules.", "The relaxed crystal is itself among the listed phases, one from the Materials Project.", "The gap in r²SCAN is typically 20 to 30% too narrow, by our tests.", "With spin–orbit coupling a gap in r²SCAN is usually too narrow, so it needn't be nearer the real one than the gap without."], "caution": "Some of these results are doubtful; see the notes after them.", "values": {"formation_energy_eV_per_atom": -1.366, "energy_above_hull_meV_per_atom": 18, "cohesive_energy_eV_per_atom": 4.19, "band_gap_eV": 4.22, "gap_is_direct": false, "least_direct_gap_eV": 4.3, "density_g_per_cm3": 3.5, "volume_Å3_per_atom": 14.83, "magnetic_order": "none", "formation_energy_with_spin_orbit_eV_per_atom": -1.36, "band_gap_with_spin_orbit_eV": 4.11, "least_direct_gap_with_spin_orbit_eV": 4.12, "dimensions_of_bonding": 3, "is_polar": false, "nearest_neighbours_Å": {"S–O": 1.45, "Sb–O": 2.06}, "neighbours": {"Sb": "6 O (3 at 2.06 and 3 at 2.58 Å) [SbO₃ trigonal pyramid]", "S": "4 O (2 at 1.45 and 2 at 1.51 Å)", "O1": "1 S at 1.45 Å and 1 Sb at 2.58 Å (S–O–Sb 141°)", "O2": "1 S at 1.51 Å and 1 Sb at 2.06 Å (S–O–Sb 135°)"}, "lowest_mixture_of_other_formulas": [{"formula": "Sb2O(SO4)2", "space_group": "P4_12_12", "share_of_atoms": 0.574, "formation_energy_eV_per_atom": -1.409, "structure_is_from": "the Materials Project"}, {"formula": "Sb2S6O21", "space_group": "P-1", "share_of_atoms": 0.426, "formation_energy_eV_per_atom": -1.288, "structure_is_from": "the Materials Project"}], "energy_above_that_mixture_meV_per_atom": -8}, "measured": ["Measured on Sb2(SO4)3 (P21/c): formation enthalpy -1.47 eV/atom (298 K).", "Measured on Sb2(SO4)3 (P21/c): formation enthalpy -574.2 kcal/mol (298 K).", "Measured on Sb2(SO4)3 (P21/c): formation enthalpy -2402.5 kJ/mol, or -1.4647 eV/atom (298 K).", "Measured on Sb2S3O12 (P21/c): volume 12.96 Å³/atom (diffraction)."], "structure": {"cell": {"a": 9.269, "c": 20.336}, "sites": [["Sb", "12c", 0, 0, 0.1477], ["S", "18e", 0.3459, 0, 0.25], ["O", "36f", 0.0007, 0.2634, 0.1896], ["O", "36f", 0.0364, 0.1832, 0.5815]], "relaxed_in": "r²SCAN", "before_relaxation": {"source": "a calculated one from the Alexandria database", "space_group": "R-3c", "cell": {"a": 9.282, "c": 22.074}, "sites": [["Sb", "12c", 0, 0, 0.1446], ["S", "18e", 0.3338, 0, 0.25], ["O", "36f", 0.0034, 0.2513, 0.1941], ["O", "36f", 0.0249, 0.1828, 0.5825]]}}, "notes_on_the_results": {"notes": ["Through its 6 O, Sb shares corners with 6 S. Through its 4 O, S shares corners with 4 Sb.", "The crystal lies 18 meV per atom above another structure of this formula, one from OQMD in space group P2_1/c. That structure has a formation energy of −1.384 eV per atom and 13.4 Å³ per atom, and is listed with 68 atoms in its primitive cell. On its own mesh of k-points, that structure's gap is 4.7 eV in r²SCAN.", "No moments survive from a start with parallel spins.", "The band gap is indirect, from Γ to a point near k = (0.34, 0.34, 0). The least direct gap lies at Γ. Here k is in the reciprocal axes of the conventional cell."]}, "run_times": {"relaxation_and_ground_state": ["The learned potential PET-MAD, first guess at the structure, which DFT may not use (34 atoms): 15 s on 4 vCPUs (AMD EPYC).", "r²SCAN single point, 2 runs (34 atoms): 20 s (16 k-points) and 48 s (3×3×3 k-mesh, spin-polarised) on 4 vCPUs (Intel Xeon).", "r²SCAN relaxation, 2 runs (34 atoms): 14 s (80 k-points, 2 steps) and 30 s (3×3×3 k-mesh, 10 steps) on 16 vCPUs (Intel Xeon).", "r²SCAN single point with band energies, 3 runs (34 atoms, 3×3×3 k-mesh): from 11 s (bands at 16 k-points) to 20 s (bands at 36 k-points) on 16 vCPUs (Intel Xeon), summing to 48 s.", "r²SCAN+SOC single point with band energies, 2 runs (34 atoms, 16 k-points): 15 s (with a search for the band edges over many further k-points) and 27 s (bands at 10 k-points) on 16 vCPUs (Intel Xeon).", "Together these used 41 vCPU-minutes."]}}